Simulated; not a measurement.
{"formula": "Rb2NpCl8", "space_group": "P-1", "property": "magnetic ground state among collinear orders", "method": {"name": "r²SCAN+rVV10", "program": "dft", "known_error": "On compounds of Ce, Yb and the actinides in our tests, it told rightly whether a magnet has a net moment or is an antiferromagnet in 29 of 41, and gave moments to 30 of 43 that have no magnetic order."}, "notes": ["The moments are spins alone, and a site's is that within a sphere whose radius is about 0.4 of its atom's shortest bond.", "The values with spin–orbit coupling rest on a further run, with no atom moved and the spins started along c. All the others leave it out. A small change in an actinide's spin doesn't show that the coupling matters little.", "A partly filled 5f shell has several states in r²SCAN, and a calculation can end in one that is up to 0.1 eV per atom above the lowest, with another gap and another ranking of the magnetic orders. An order of the 5f electrons can distort a crystal far more here than it really does: in our tests it strained a cubic one by 3.5%.", "The moments on neptunium are the spins alone, without the orbital moment, which opposes the spin and is usually as large or larger. The real moments on neptunium, and their order, may be quite different, or they may vanish.", "r²SCAN puts the filled 5f levels of neptunium too high and the empty ones too low, so the real gap may be much wider than r²SCAN's, as it was by 1.5 to 2 eV in our tests of three dioxides.", "With spin–orbit coupling a gap in r²SCAN+rVV10 is usually too narrow, so it needn't be nearer the real one than the gap without."], "caution": "Some of these results are doubtful; see the notes after them.", "structure": {"cell": {"a": 6.281, "b": 7.068, "c": 8.486, "alpha": 110.12, "beta": 102.63, "gamma": 91.69}, "sites": [["Rb", "2i", 0.2393, 0.3823, 0.7398], ["Np", "1a", 0, 0, 0], ["Cl", "2i", 0.0449, 0.7983, 0.6826], ["Cl", "2i", 0.187, 0.7295, 0.108], ["Cl", "2i", 0.3649, 0.2284, 0.0785], ["Cl", "2i", 0.3968, 0.9364, 0.5506]], "relaxed_in": "r²SCAN+rVV10", "starting_structure": "a calculated one from the Alexandria database"}, "values": {"magnetic_order": "ferromagnetic", "kind_of_order_is_decided_in_this_method": false, "net_moment_μB_per_formula_unit": 3.0, "magnetisation_T": 0.1, "site_moments_μB": {"Np": 2.85}, "with_spin_orbit": {"sizes_of_spin_moments_μB": {"Np": 2.7}, "net_spin_moment_μB_per_formula_unit": 2.87}, "without_it_on_the_same_k_points": {"sizes_of_spin_moments_μB": {"Np": 2.85}, "net_spin_moment_μB_per_formula_unit": 3.0}}, "ground_state": {"method": "r²SCAN+rVV10", "program": "dft", "energy_above_hull_meV_per_atom": 29}, "notes_on_the_results": {"notes": ["By their coarse meshes of k-points, the list's energies can be several meV off.", "The runs in the list of orders had another structure, spin state or filling of the orbitals than the ground state, so their energies don't measure the coupling of its spins.", "The crystal's relaxation began in space group C2/m with 11 atoms in the primitive cell, and didn't keep that symmetry.", "The magnetic order is undecided, since the lowest states are too close to rank with confidence. One of them has opposed spins and no net moment, and the values are for another.", "This is the lowest state found from 17 collinear starts. The list's distances and energies, per Np, are from rougher runs with fewer k-points, on one structure from earlier in the search, far from the final one. With the two compared states relaxed and with the full k-points, the best other state (spins opposed in all of the pairs at 7.07 Å and half at 7.75 Å) lies 0.1 meV per Np higher. The list leaves out further states, from +58 up.", "Parallel spins gain 771 meV per Np by a distortion that changes the crystal's symmetry, to which an opposed order led, and the comparison allows for that. Much of that gain may come from another filling of the f orbitals, and not from the atoms' moves."]}}